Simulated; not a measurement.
{"material": "amorphous SiO₂/largely crystalline HfO₂ with an oxide layer of 75% Mo and 25% Ti", "family": "dipole layers between amorphous silica and largely crystalline hafnia", "design": {"dopant": "Mo", "codopant": "Ti", "share": 25}, "added_cations_1e14_per_cm2": {"Mo": 5.44, "Ti": 1.81}, "method": "Learned potentials made this structure. NEP89 quenched the two films, and PET-MAD relaxed them, and then, with every mass set to 25 u, melted the middle of the stack at 5000 K, held it at 3200 K for 4.5 ps, cooled it to 1400 K in 9 ps and then to 100 K, and relaxed it. r²SCAN at 500 eV (PAW, Γ point, dipole correction) then relaxed it for up to 12 steps, towards 0.12 eV/Å. Atoms tagged 0 stayed where the potentials put them, and those tagged 2 moved as one body. The undoped stacks' and crystalline oxides' values were calculated beforehand in the DFT code, with the same PAW files. A threshold shift is the vacuum step of a blank, which is the same stack with a layer of HfO₂, less this stack's.", "check_against_measurements": "This method missed its check: for six elements, differences between mean shifts were 0.32 V off, where 0.25 was allowed and predicting no change gives 0.44. That supports a large change's direction, and not its size. The other quantities are unchecked. No measured shift was compared for Mo. Measured with Ti alone, in other stacks: about +0.25 V for 1 nm of its oxide (Maeng et al., Applied Physics Letters 96, 082905, 2010).", "limits": "There is no silicon channel, gate metal or fixed charge, and the layer was put at the interface by hand. The potentials have no explicit long-range electrostatics. PET-MAD's energies favour large dipoles more than r²SCAN's do, so it probably exaggerates differences between layers. The slab's free faces can set its gap. The melt's height is fixed by an assumed volume for each oxide, which the added thickness mostly repeats.", "note": "This is one small glass. Its step scatters from glass to glass by 0.6 to 1.2 V, depending on the layer, so only the mean of many is a prediction. A state's shares are as the DFT code divides it among the atoms, and another division would give other shares.", "zero_of_the_shifts": "The blank only adds HfO₂ to HfO₂, which should shift nothing, yet its vacuum step lies 0.26 ± 0.05 V from that of the stack with no layer, for an unknown cause. So the zero of these shifts is unsure by about that much, and those from the blank were mostly more negative than the measured ones.", "threshold_shift_of_all_cells_V": {"mean": -0.298, "standard_error": 0.073, "cells": 119, "mean_from_the_stack_with_no_layer": -0.015}, "r2SCAN": {"vacuum_step_hafnia_less_silica_eV": -1.76, "slab_gap_eV": 2.49, "highest_filled_state_shares": {"Si": 0.0, "O": 0.95, "Hf": 0.03, "Mo": 0.01, "Ti": 0.0}, "lowest_empty_state_shares": {"Si": 0.0, "O": 0.37, "Hf": 0.05, "Mo": 0.57, "Ti": 0.0}, "threshold_shift_V": -0.323, "largest_force_left_eV_per_angstrom": 0.102, "dopants": {"Mo": {"effective_coordination_number": 4.24, "oxygen_bond_angstrom": 1.804, "share_of_its_oxygens_on_Si": 0.12, "share_of_its_oxygens_on_Hf": 0.65}, "Ti": {"effective_coordination_number": 3.48, "oxygen_bond_angstrom": 1.818, "share_of_its_oxygens_on_Si": 0.44, "share_of_its_oxygens_on_Hf": 0.33}}, "Si_O_Si_bridges": 44, "oxygens_on_one_Si": 8, "O_O_bonds": 0}, "structure_from_the_learned_potentials": {"cell_angstrom": [10.5, 10.5, 30.0], "elements": "Si Si Si O O Si O Si O O O O O Si O Si O Si O O O Si O O Si O O O O O Si Si Si O Si Si O Si O O O O Si O Si O O O O O Si Si O O O Si Si O O O Si O O Si O O O O O O O O Hf O O O Hf O O O O O O O O O O O Hf Hf O O O O Hf O Hf Hf Hf Hf Hf O O O O Hf O Hf O Hf Hf O O O O Hf O O Hf O Hf Hf Hf O O Hf Hf O Hf Hf O O O O Hf O O O O O O O O O O O Mo O O Ti Mo Ti O Mo O O O O O O O O O O Mo O O O O Mo O O Mo O", "tags": "100000100111101010100010000011111100110000011010001111111110111101101000122212212212222111111221112121211212122211211122211221112212212111221221111111111111111111111111111111", "positions_angstrom": [[4.408, 6.13, 11.767], [4.351, 6.326, 8.726], [2.448, 8.462, 7.877], [2.838, 4.144, 6.037], [7.627, 9.33, 5.179], [5.653, 1.527, 7.627], [5.056, 0.844, 8.953], [7.677, 0.293, 5.874], [6.146, 0.677, 6.307], [7.184, 7.684, 15.722], [8.178, 4.688, 12.186], [3.887, 6.405, 10.262], [3.999, 7.314, 12.769], [7.079, 5.138, 5.98], [7.596, 9.47, 11.272], [1.261, 4.443, 6.287], [9.997, 3.558, 10.004], [0.442, 7.311, 6.228], [5.008, 9.541, 10.791], [1.574, 8.473, 6.494], [0.241, 3.421, 5.486], [9.214, 2.897, 5.802], [0.991, 4.545, 12.677], [8.537, 1.519, 5.143], [8.112, 7.9, 5.81], [5.745, 7.101, 8.568], [7.882, 7.853, 7.43], [10.353, 6.924, 7.679], [8.722, 2.185, 11.96], [9.935, 9.322, 12.578], [0.145, 7.406, 9.228], [8.945, 8.612, 11.522], [7.59, 6.022, 11.462], [0.375, 5.999, 9.986], [7.291, 6.694, 8.42], [4.309, 4.074, 6.716], [8.476, 7.19, 12.156], [6.168, 9.866, 11.934], [3.362, 9.729, 8.225], [4.557, 2.524, 7.028], [8.149, 4.062, 5.418], [8.451, 0.153, 7.292], [8.473, 1.536, 8.16], [9.615, 8.329, 10.069], [4.049, 10.321, 9.666], [7.405, 5.312, 7.571], [1.458, 8.34, 9.155], [3.285, 7.091, 7.792], [7.002, 2.208, 8.23], [9.685, 7.836, 5.375], [3.091, 7.786, 13.991], [9.732, 2.118, 10.684], [7.857, 6.271, 9.866], [2.056, 4.022, 10.32], [0.575, 1.414, 11.118], [0.696, 9.44, 13.61], [1.987, 1.069, 11.793], [9.02, 1.163, 9.607], [1.669, 0.132, 13.065], [4.376, 4.826, 8.15], [2.314, 3.973, 11.946], [6.018, 6.14, 11.764], [2.67, 2.431, 12.32], [0.737, 4.488, 9.508], [0.984, 4.418, 7.907], [2.876, 0.414, 10.599], [1.623, 8.112, 13.436], [9.368, 2.627, 7.4], [6.233, 1.008, 12.155], [7.318, 6.586, 5.245], [1.026, 5.926, 5.649], [5.529, 4.662, 5.79], [1.055, 10.139, 20.612], [3.778, 6.406, 23.034], [6.265, 1.159, 24.794], [3.778, 9.905, 23.036], [0.302, 10.081, 17.13], [6.308, 6.406, 22.837], [1.061, 6.402, 22.858], [2.712, 6.999, 20.032], [6.264, 4.657, 24.791], [3.466, 1.152, 24.854], [7.533, 6.907, 18.884], [8.705, 8.153, 24.857], [1.02, 4.652, 24.814], [6.265, 8.162, 24.787], [9.035, 2.899, 23.042], [0.197, 2.978, 18.714], [6.411, 10.005, 20.638], [4.071, 8.205, 19.197], [5.326, 8.237, 20.932], [7.515, 4.528, 20.469], [10.227, 9.449, 19.165], [6.307, 9.913, 22.833], [2.317, 6.403, 24.437], [5.129, 1.011, 21.241], [1.052, 6.259, 20.75], [6.433, 2.903, 20.744], [10.152, 1.15, 23.337], [6.185, 6.325, 17.324], [7.558, 9.904, 24.422], [2.967, 9.608, 20.196], [1.062, 9.904, 22.856], [4.877, 2.76, 19.532], [5.054, 4.72, 21.18], [2.317, 2.901, 24.437], [8.033, 7.956, 21.072], [10.15, 4.65, 23.34], [2.851, 6.542, 15.079], [7.558, 6.403, 24.424], [2.317, 9.903, 24.438], [9.034, 9.902, 23.04], [0.131, 8.191, 21.192], [2.289, 1.528, 20.883], [6.31, 2.902, 22.834], [0.772, 2.927, 20.708], [2.192, 4.426, 20.358], [7.299, 1.342, 19.804], [7.558, 2.9, 24.423], [3.465, 8.153, 24.853], [4.896, 4.655, 23.318], [3.94, 4.552, 19.342], [6.592, 6.25, 20.698], [1.062, 2.897, 22.855], [3.78, 2.904, 23.038], [7.29, 0.628, 17.776], [3.59, 1.058, 19.49], [1.408, 4.007, 16.305], [4.895, 8.157, 23.316], [4.898, 1.155, 23.317], [1.615, 0.467, 18.576], [1.021, 8.154, 24.814], [8.704, 4.65, 24.855], [10.277, 1.159, 21.198], [10.151, 8.153, 23.339], [7.665, 9.446, 19.044], [10.334, 4.638, 21.28], [2.856, 5.584, 17.832], [1.022, 1.155, 24.814], [8.708, 1.15, 24.856], [9.443, 3.779, 14.501], [9.035, 6.402, 23.045], [3.464, 4.654, 24.852], [3.861, 8.905, 14.858], [5.322, 4.485, 17.62], [1.032, 1.319, 16.229], [5.732, 3.572, 15.927], [4.944, 7.872, 17.195], [6.071, 9.264, 13.442], [9.779, 4.889, 13.379], [6.963, 2.682, 12.369], [5.676, 8.955, 15.271], [5.134, 10.177, 18.984], [9.022, 8.053, 19.545], [0.371, 6.327, 16.59], [6.054, 3.465, 11.198], [9.106, 0.562, 17.233], [6.222, 10.298, 16.224], [6.776, 2.422, 16.896], [6.471, 3.073, 14.033], [5.14, 6.311, 19.223], [8.291, 5.599, 16.82], [5.987, 5.317, 15.456], [2.096, 8.29, 17.439], [1.347, 2.672, 17.337], [9.414, 8.271, 17.218], [0.276, 9.506, 15.16], [2.965, 2.726, 18.216], [4.194, 2.974, 15.622], [2.048, 6.662, 16.721], [9.573, 6.604, 14.426], [3.672, 4.797, 12.292], [8.89, 7.002, 16.011], [10.11, 6.626, 19.294]]}, "structure_after_r2SCAN": {"cell_angstrom": [10.5, 10.5, 30.0], "elements": "Si Si Si O O Si O Si O O O O O Si O Si O Si O O O Si O O Si O O O O O Si Si Si O Si Si O Si O O O O Si O Si O O O O O Si Si O O O Si Si O O O Si O O Si O O O O O O O O Hf O O O Hf O O O O O O O O O O O Hf Hf O O O O Hf O Hf Hf Hf Hf Hf O O O O Hf O Hf O Hf Hf O O O O Hf O O Hf O Hf Hf Hf O O Hf Hf O Hf Hf O O O O Hf O O O O O O O O O O O Mo O O Ti Mo Ti O Mo O O O O O O O O O O Mo O O O O Mo O O Mo O", "tags": "100000100111101010100010000011111100110000011010001111111110111101101000122212212212222111111221112121211212122211211122211221112212212111221221111111111111111111111111111111", "positions_angstrom": [[4.433, 6.122, 11.724], [4.351, 6.326, 8.726], [2.448, 8.462, 7.877], [2.838, 4.144, 6.037], [7.627, 9.33, 5.179], [5.653, 1.527, 7.627], [5.049, 0.867, 8.953], [7.677, 0.293, 5.874], [6.146, 0.677, 6.307], [7.087, 7.748, 15.392], [8.221, 4.755, 12.137], [3.863, 6.395, 10.245], [4.067, 7.354, 12.67], [7.079, 5.138, 5.98], [7.55, 9.587, 11.057], [1.261, 4.443, 6.287], [9.986, 3.628, 9.984], [0.442, 7.311, 6.228], [4.957, 9.503, 10.698], [1.574, 8.473, 6.494], [0.241, 3.421, 5.486], [9.214, 2.897, 5.802], [1.022, 4.468, 12.654], [8.537, 1.519, 5.143], [8.112, 7.9, 5.81], [5.745, 7.101, 8.568], [7.882, 7.853, 7.43], [10.353, 6.924, 7.679], [8.725, 2.236, 11.903], [9.856, 9.488, 12.38], [0.154, 7.419, 9.211], [8.866, 8.712, 11.372], [7.606, 6.08, 11.431], [0.416, 6.035, 9.997], [7.291, 6.694, 8.42], [4.309, 4.074, 6.716], [8.351, 7.354, 12.089], [6.134, 9.926, 11.762], [3.362, 9.729, 8.225], [4.557, 2.524, 7.028], [8.149, 4.062, 5.418], [8.451, 0.153, 7.292], [8.473, 1.536, 8.16], [9.577, 8.348, 9.969], [4.027, 10.336, 9.62], [7.405, 5.312, 7.571], [1.462, 8.357, 9.155], [3.285, 7.091, 7.792], [7.002, 2.208, 8.23], [9.685, 7.836, 5.375], [2.989, 7.904, 13.69], [9.758, 2.177, 10.637], [7.897, 6.271, 9.842], [2.081, 4.038, 10.296], [0.629, 1.543, 11.061], [0.664, 9.481, 13.337], [2.02, 1.133, 11.734], [9.059, 1.181, 9.594], [1.63, 0.234, 13.002], [4.376, 4.826, 8.15], [2.362, 3.972, 11.912], [6.031, 6.092, 11.711], [2.781, 2.445, 12.262], [0.757, 4.525, 9.501], [0.984, 4.418, 7.907], [2.864, 0.434, 10.552], [1.609, 8.216, 12.928], [9.368, 2.627, 7.4], [6.169, 1.08, 11.936], [7.318, 6.586, 5.245], [1.026, 5.926, 5.649], [5.529, 4.662, 5.79], [0.914, 10.246, 20.216], [3.614, 6.5, 22.598], [6.101, 1.253, 24.357], [3.614, 9.999, 22.6], [0.207, 10.146, 16.765], [6.143, 6.5, 22.4], [0.896, 6.496, 22.422], [2.492, 7.13, 19.617], [6.1, 4.751, 24.355], [3.302, 1.246, 24.418], [7.35, 7.038, 18.503], [8.541, 8.247, 24.421], [0.856, 4.746, 24.378], [6.101, 8.256, 24.35], [8.87, 2.993, 22.606], [0.068, 3.055, 18.252], [6.253, 10.074, 20.209], [3.878, 8.303, 18.784], [5.134, 8.326, 20.523], [7.344, 4.646, 20.062], [10.1, 9.566, 18.774], [6.143, 10.006, 22.396], [2.153, 6.497, 24.001], [4.986, 1.1, 20.817], [0.862, 6.338, 20.32], [6.289, 3.002, 20.32], [9.988, 1.244, 22.901], [6.04, 6.402, 16.955], [7.394, 9.998, 23.985], [2.816, 9.716, 19.807], [0.897, 9.998, 22.42], [4.733, 2.833, 19.118], [4.889, 4.803, 20.753], [2.152, 2.995, 24.001], [7.832, 8.113, 20.679], [9.985, 4.744, 22.903], [2.568, 6.676, 14.731], [7.394, 6.497, 23.988], [2.152, 9.997, 24.002], [8.87, 9.995, 22.604], [-0.084, 8.287, 20.768], [2.138, 1.626, 20.464], [6.145, 2.996, 22.398], [0.623, 3.021, 20.249], [2.018, 4.539, 19.902], [7.152, 1.445, 19.386], [7.393, 2.994, 23.987], [3.301, 8.247, 24.417], [4.732, 4.749, 22.882], [3.801, 4.615, 18.929], [6.422, 6.37, 20.277], [0.898, 2.991, 22.419], [3.616, 2.998, 22.602], [7.214, 0.75, 17.367], [3.452, 1.145, 19.078], [1.311, 4.07, 15.856], [4.731, 8.251, 22.879], [4.733, 1.249, 22.881], [1.503, 0.561, 18.158], [0.857, 8.248, 24.378], [8.54, 4.744, 24.419], [10.123, 1.263, 20.758], [9.986, 8.247, 22.903], [7.543, 9.571, 18.64], [10.168, 4.709, 20.845], [2.775, 5.658, 17.406], [0.857, 1.248, 24.378], [8.543, 1.243, 24.42], [9.395, 3.704, 14.453], [8.871, 6.496, 22.609], [3.3, 4.748, 24.416], [3.689, 9.05, 14.573], [5.239, 4.546, 17.279], [0.926, 1.361, 15.793], [5.596, 3.675, 15.554], [4.817, 7.972, 16.779], [6.031, 9.322, 13.246], [9.799, 4.796, 13.329], [6.946, 2.731, 12.129], [5.514, 9.011, 15.034], [4.966, 10.24, 18.579], [8.875, 8.181, 19.168], [0.195, 6.324, 16.404], [6.188, 3.537, 10.872], [9.004, 0.619, 16.764], [6.084, 10.38, 15.921], [6.666, 2.528, 16.489], [6.386, 3.209, 13.745], [4.947, 6.415, 18.819], [8.103, 5.627, 16.497], [5.768, 5.439, 15.09], [1.966, 8.37, 17.132], [1.227, 2.732, 16.883], [9.271, 8.331, 16.9], [0.294, 9.352, 14.894], [2.831, 2.807, 17.786], [4.076, 3.028, 15.255], [1.861, 6.747, 16.402], [9.534, 6.572, 14.198], [3.699, 4.81, 12.291], [8.761, 7.028, 15.728], [9.896, 6.708, 18.915]]}, "run_times": ["melt and quench of 2 cells with the learned potential PET-MAD, 64 runs (174 atoms): 2,381 to 6,620 s each on 4 vCPUs (AMD EPYC, Intel Xeon).", "r²SCAN relaxation, 127 runs (174 atoms): 99 to 1,526 s each on 16 vCPUs (AMD EPYC, Intel Xeon).", "HSE06 single point, 4 runs (174 atoms): 614 to 946 s each on 16 vCPUs (AMD EPYC, Intel Xeon)."]}